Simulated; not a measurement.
{"formula": "WMoSeS3", "space_group": "P3m1", "property": "orbital make-up of the electronic states", "method": {"name": "r²SCAN+rVV10, with Löwdin's projections of the states", "program": "our DFT code", "known_error": "In our tests on 61 crystals, our DFT code and VASP agreed within 0.05 eV on a centre and 1 point on a share nine times in ten, but another choice of orbitals often changes a share by 10 to 60% of itself, and typically moves a centre by 0.1 eV, or by 0.3 for an early metal's d and 0.7 for a metal's p."}, "notes": ["Our DFT code projects the states on free atoms' orbitals, made orthogonal by Löwdin's method, and our own script averages over energy, so counts and shares are approximate.", "A shell's centre is the mean energy of the middle 80% of its filled states, over all its element's atoms, and its marks are the means around their 10% and 90% points. Its count includes its share of the bonds, so a formally empty shell has one too.", "Energies are from the valence-band top, and states are counted down to −17 eV. A shell may have gaps between its marks, so its centre is a mean and needn't be a level. Weight in a distant band can pull a mark far out, and the centre too.", "The shares of the highest filled and the lowest empty state are means over any states that are degenerate with them. Those within 0.3 eV can differ, since a flatter band nearby can outweigh that state.", "The rest of the states lies in shells that aren't named, such as most elements' outer s, or in no orbital, as between the atoms. Most metals' empty p shells aren't projected on, so their neighbours' counts and shares take in part of that weight.", "These states are calculated without spin–orbit coupling, which would split Se 4p and W 5d."], "caution": "The crystal's structure or ground state is in some doubt; see the notes after the results.", "values": {"filled_shells": {"W 5d": {"electrons_per_atom": 4.9, "centre_eV": null, "lower_mark_eV": null, "upper_mark_eV": -1.3}, "Mo 4d": {"electrons_per_atom": 5.2, "centre_eV": -3.37, "lower_mark_eV": null, "upper_mark_eV": -1.0}, "Se 4p": {"electrons_per_atom": 4.2, "centre_eV": -3.43, "lower_mark_eV": -5.8, "upper_mark_eV": -1.1}, "S 3p": {"electrons_per_atom": 4.3, "centre_eV": -4.19, "lower_mark_eV": -6.6, "upper_mark_eV": -2.0}}, "shares_within_0.3_eV_of_the_valence_band_top_percent": {"Mo 4d": 40, "W 5d": 27, "S 3p": 18, "Se 4p": 10, "the rest": 5}, "shares_within_0.3_eV_of_the_conduction_band_bottom_percent": {"Mo 4d": 71, "S 3p": 18, "W 5d": 3, "Se 4p": 2, "the rest": 6}, "shares_of_the_highest_filled_state_percent": {"W 5d": 45, "S 3p": 28, "Mo 4d": 15, "Se 4p": 4, "the rest": 7}, "shares_of_the_lowest_empty_state_percent": {"Mo 4d": 81, "S 3p": 12, "the rest": 7}}, "structure": {"cell": {"a": 3.201, "c": 25.276}, "sites": [["W", "1a", 0, 0, 0], ["W", "1b", "1/3", "2/3", 0.2461], ["Mo", "1a", 0, 0, 0.4917], ["Mo", "1b", "1/3", "2/3", 0.7455], ["Se", "1a", 0, 0, 0.6784], ["Se", "1a", 0, 0, 0.8125], ["S", "1a", 0, 0, 0.1847], ["S", "1a", 0, 0, 0.3075], ["S", "1b", "1/3", "2/3", 0.0614], ["S", "1b", "1/3", "2/3", 0.4305], ["S", "1b", "1/3", "2/3", 0.5529], ["S", "1b", "1/3", "2/3", 0.9386]], "relaxed_in": "r²SCAN+rVV10", "starting_structure": "a calculated one from the Alexandria database"}, "ground_state": {"method": "r²SCAN+rVV10", "program": "our DFT code", "energy_above_hull_meV_per_atom": 10, "magnetic_order": "none"}, "notes_on_the_results": {"notes": ["Part of W 5d lies far down, among the s bands, which pull its lower mark down to −9.6 eV, and can pull its centre too, which comes out at −3.96 eV, so neither is given as a value.", "Part of Mo 4d lies far down, among the s bands, which pull its lower mark down to −8.4 eV, so that isn't given as a value.", "The remaining notes are on the crystal's structure and ground state.", "At its size, the gap in r²SCAN+rVV10 is typically 20 to 40% too narrow, by our tests, and can be under half the real one."]}, "run_times": {"this_property": ["Our DFT code, r²SCAN+rVV10 single point with density of states (12 atoms, 363 k-points, 1,200-point k-mesh for the density of states): 34 s on 16 vCPUs (AMD EPYC)."]}}